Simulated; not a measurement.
{"defect": "interstitial O", "stack": "monoclinic HfO₂(010) between TiN(001) electrodes with 3.7 more O per nm²", "series": ["Interstitial O, in a stack of monoclinic HfO₂(010) between TiN(001) electrodes with 3.7 more O per nm², by its depth"], "model": "The clean cell has 296 atoms and an area of 107 Å², with sides of 10.6 and 10.7 Å. It repeats the electrode and the oxide with no vacuum, so it's a shorted capacitor with two interfaces, whose outer planes of metal are 21.8 Å apart. The electrode is 5 atomic planes of rock-salt TiN(001). It's strained by +2.5% and −3.0% in the plane, to fit the oxide, which has r²SCAN's lattice. The oxide has 4 O atoms beyond its formula for each interface. From interface 1 to 2, its planes of 8 cations have 12, 16, 16, 16, 16, 16, 16 and 12 O atoms before, between and after them. The learned potential PET-MAD annealed its faces from 2200 K, with springs that kept the electrode whole and the layers from mixing. r²SCAN took the lowest of 3 such stacks, tried 14 local disturbances on it (none of the last round lowered it by over 0.06 eV), and relaxed its atoms and period. It is one model, and a real interface has many structures. ", "method": "Plane-wave PAW DFT, with waves that fade out about a cutoff of 510 eV and end at 561, a shifted 2×2×1 k-mesh and 0.2 eV of Gaussian smearing, extrapolated to none. The meta-GGA r²SCAN and the screened hybrid HSE06 each relaxed all the atoms, and the meta-GGA LAK is a single point on r²SCAN's structures. Each functional's last run had a search for lower electronic states, and a free spin unless a note says otherwise. A hybrid gives the oxide the widest gap of these, and is the least suited to the metal. The learned potential PET-MAD relaxed 41 starts at this site. r²SCAN relaxed 3 of the resulting forms, and then the lowest with its ions moved as for a higher and a lower charge. HSE06 began from r²SCAN's lowest, from any near rival of another charge, and with those moves if a level lay near the Fermi level. Before r²SCAN's lowest form was chosen, another learned potential relaxed 64 distortions of the best so far, and r²SCAN relaxed 1 of the new forms that it gave. The lattice is the clean stack's. Every formation energy includes r²SCAN's step to a 4×4×1 mesh, which is −0.03 eV. The oxide's band edges are its bulk's in the same functional, lined up by the potential at its inner atoms. The cell is neutral, so any charge on the defect comes from the electrodes, whose Fermi level sets it. Every value is for this cell's 9.4 × 10¹³ defects per cm², with no correction to a lone defect. Inside the oxide that density favours smaller charges, lowers a positive defect's levels and raises a negative one's. No value has vibrations or temperature.", "known_errors": "Against 10 measured barriers for electrons, in stacks with stoichiometric interfaces, HSE06 was 1.34 eV off on average (42% of their size), mostly too low. That failed our check, as it did no better between like cases than predicting no change. Against 8 measured barriers for electrons, in stacks with oxidised interfaces, HSE06 was 0.80 eV off on average (25% of their size), mostly too low. That failed our check, as it did no better between like cases than predicting no change. A defect's shift of the barrier had the measured sign in 9 of 9 cases in HSE06, as a median over sites, though 7 of those medians were under 0.1 eV. No formation energy or size of a shift was checked. Where this model's barriers differ from a real gate's, a defect inside the oxide can take another charge there, and its energy differs by about its charge times that. In r²SCAN, doubling the cell's area (at one k-point) lowered the formation energies of charged defects inside the oxide by 0.07 to 0.21 eV in HfO₂ (four cases, averaging 3.5% of their mean size) and by 0.4 to 0.5 eV in SiO₂ (three, 23%). It moved two in amorphous Al₂O₃ by −0.1 and +0.7 eV, the second of which had rebuilt the small cell's glass, and two at an interface by up to 0.06 eV. A harder search, from other random starts, agreed within 0.02 eV in 22 of 23 sampled cases, and lowered one O vacancy in a glass by 1.4 eV (23%). Both used only PET-MAD. Further starts from another learned potential lowered 5 of 50 cases by over 0.1 eV, by a median of 0.4 eV (19%) and up to 4.8, and the method says whether this case had those. No search annealed, so a lower form can still be missed, above all in a glass.", "notes": ["By a continuum model that is good to about a factor of two, with a charge of −2 its periodic copies raise the formation energy by roughly 0.2 eV, against a lone defect's between the same electrodes.", "Only places within 3 to 4 Å of one void were tried."], "conventions": "A formation energy exchanges atoms with O₂ molecules. Edges and peaks count from the Fermi level, and the near atoms' places from the defect, with z rising through the oxide from interface 1 to 2. The barrier runs from the Fermi level to the oxide's conduction edge, and HSE06's is for its own relaxed stack. The bands' shift fades towards a far electrode because the two are shorted. A peak is one in the density of Kohn–Sham states on the oxide's atoms near the defect, between −5 and +2.8 eV, and isn't a charge transition level. An orbital of both spins that lay wholly on those atoms would count as two states. The defect's charge state counts from the clean site, and is inferred from the count of electrons, the spin and the electrode's gain of Bader electrons, where those agree. Other charge states are given if they were found within 0.7 eV in r²SCAN, or 0.35 in HSE06. The electrode's gain is a tenth to four fifths of the charge, since the oxide's polarisation offsets part of it, and its outer layer can take part.", "formation_energy_eV": {"HSE06": -0.75, "LAK": -0.85, "r²SCAN": -0.88}, "inferred_charge_state": {"HSE06": "−2", "LAK": "−2", "r²SCAN": "−2"}, "electron_barrier_of_the_clean_interface_eV": {"HSE06": 1.87, "LAK": 1.81, "r²SCAN": 1.71}, "agreement_of_the_functionals": {"formation_energy": "the same sign in all, with a spread of 0.13 eV, or 16% of its mean size"}, "relaxed_structure": {"HSE06": {"bonds_angstrom": {"O297": {"Hf180": 2.01, "Hf160": 2.03, "Hf156": 2.04}}, "new_bonds_between_host_atoms_angstrom": {"Hf159–O164": 2.06, "O164–Hf184": 2.21, "O176–Hf179": 2.22}, "broken_bonds_angstrom": {"Hf160–O164": 4.12, "O176–Hf180": 3.1}, "largest_move_of_a_host_atom_angstrom": {"within 5 Å": 2.05, "beyond": 0.36}, "near_atoms_angstrom": {"O297": [0.0, 0.0, 0.0], "Hf180": [-1.23, 1.11, 1.14], "Hf160": [1.46, 1.07, -0.93], "Hf156": [-0.62, -1.49, -1.24], "O164": [-2.36, -0.31, -0.24], "O175": [2.46, -0.03, 0.45], "O170": [0.17, 2.5, 0.03], "O152": [1.12, -0.6, -2.18], "O188": [-1.44, -0.57, 2.27], "O171": [0.93, -2.58, 0.15], "O140": [-1.41, -0.28, -2.72], "O168": [-1.71, -2.67, 0.15], "Hf183": [2.24, -1.69, 1.6], "O192": [0.0, 1.98, 2.6], "O200": [1.26, -0.63, 3.03], "O144": [-0.04, 2.19, -2.59], "O166": [-2.46, 2.42, 0.1]}}, "r²SCAN": {"bonds_angstrom": {"O297": {"Hf180": 2.01, "Hf160": 2.04, "Hf156": 2.04}}, "new_bonds_between_host_atoms_angstrom": {"Hf159–O164": 2.06, "O164–Hf184": 2.21, "O176–Hf179": 2.22}, "broken_bonds_angstrom": {"Hf160–O164": 4.12, "O176–Hf180": 3.1}, "largest_move_of_a_host_atom_angstrom": {"within 5 Å": 2.06, "beyond": 0.37}}}, "other_minima_without_the_electronic_search": {"r²SCAN": [{"eV_higher": 0.34, "bonded_to": "three Hf"}, {"eV_higher": 2.66, "bonded_to": "three Hf and one O"}]}, "electrons": {"HSE06": {"oxide_edges_nearest_the_defect_in_the_clean_stack_eV": {"valence": -3.81, "conduction": 1.87}, "those_edges_as_the_layer_of_defects_shifts_them_eV": {"valence": -3.25, "conduction": 2.43}, "peaks_that_it_adds_in_that_gap": "none found", "bader_electrons_gained_by_the_electrode": -0.83, "bader_charges": {"O297": -1.33, "Hf180": 2.76, "Hf160": 2.77, "Hf156": 2.79}, "their_changes_from_the_clean_stack": {"Hf180": -0.01, "Hf160": -0.02, "Hf156": 0.02}, "spin_on_the_near_atoms_muB": 0.0, "shift_of_the_oxide's_bands_eV_by_distance_from_that_interface": {"4 Å": 0.38, "8 Å": 0.6, "12 Å": 0.5, "15 Å": 0.35, "18 Å": 0.18}}, "LAK": {"oxide_edges_nearest_the_defect_in_the_clean_stack_eV": {"valence": -2.99, "conduction": 1.81}, "those_edges_as_the_layer_of_defects_shifts_them_eV": {"valence": -2.51, "conduction": 2.29}, "peaks_that_it_adds_in_that_gap": "none found", "bader_electrons_gained_by_the_electrode": -0.85, "bader_charges": {"O297": -1.34, "Hf180": 2.76, "Hf160": 2.77, "Hf156": 2.8}, "their_changes_from_the_clean_stack": {"Hf180": -0.01, "Hf160": -0.02, "Hf156": 0.02}, "spin_on_the_near_atoms_muB": 0.0, "shift_of_the_oxide's_bands_eV_by_distance_from_that_interface": {"4 Å": 0.3, "8 Å": 0.53, "12 Å": 0.42, "15 Å": 0.27, "18 Å": 0.11}}, "r²SCAN": {"oxide_edges_nearest_the_defect_in_the_clean_stack_eV": {"valence": -2.87, "conduction": 1.71}, "those_edges_as_the_layer_of_defects_shifts_them_eV": {"valence": -2.41, "conduction": 2.17}, "peaks_that_it_adds_in_that_gap": "none found", "bader_electrons_gained_by_the_electrode": -0.81, "bader_charges": {"O297": -1.31, "Hf180": 2.71, "Hf160": 2.72, "Hf156": 2.75}, "their_changes_from_the_clean_stack": {"Hf180": -0.01, "Hf160": -0.02, "Hf156": 0.02}, "spin_on_the_near_atoms_muB": 0.0, "shift_of_the_oxide's_bands_eV_by_distance_from_that_interface": {"4 Å": 0.29, "8 Å": 0.51, "12 Å": 0.4, "15 Å": 0.26, "18 Å": 0.1}}}, "run_times": ["search of the defect's forms with the learned potential PET-MAD (297 atoms): 872 s on 16 vCPUs (AMD EPYC).", "relaxation with r²SCAN, 2 runs (296 atoms): 136 to 2,454 s each on 16 vCPUs (AMD EPYC, AMD EPYC 9755).", "single point with r²SCAN, 4 runs (296 to 297 atoms): 256 to 1,583 s each on 32 vCPUs (AMD EPYC, Intel Xeon).", "relaxation with r²SCAN, 6 runs (297 atoms): 398 to 1,010 s each on 32 vCPUs (AMD EPYC, AMD EPYC 9755, Intel Xeon).", "relaxations with a learned potential, and not DFT (297 atoms): 17 s on one shared H100.", "single point with HSE06, 2 runs (296 to 297 atoms): 221 to 232 s each on one H100.", "relaxation with HSE06, 2 runs (296 atoms): 43 to 85 s each on one H100.", "single point with HSE06 (296 atoms): 195 s on one H200.", "relaxation with HSE06 (297 atoms): 2,191 s on 60 vCPUs (Intel Xeon).", "run in the DFT code that needed a larger machine (297 atoms): 6,479 s on 60 vCPUs (AMD EPYC).", "single point with LAK, 2 runs (296 to 297 atoms): 731 to 2,716 s each on 32 vCPUs (AMD EPYC, AMD EPYC 9755)."]}